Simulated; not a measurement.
{"formula": "K2MnZr2S6", "space_group": "C2/m", "property": "Bader charges", "method": {"name": "r²SCAN+rVV10, with Bader's analysis of the density", "program": "our DFT code", "known_error": "In our tests on over 100 crystals, our DFT code's and VASP's mean charges of an element differed by 0.01 e in the median, and by about 0.3 e at most, in perchlorates, where our DFT code's match a calculation with all the electrons."}, "notes": ["A Bader charge is not an oxidation state: in a salt it's usually smaller, and in an alloy it also counts how the atoms share the space.", "Our own script averages the atoms' charges, and gives any maximum of the density on a bond between two like atoms of a non-metal or metalloid to those atoms.", "The remaining notes are on the crystal's structure and ground state.", "Without a U, the gap in r²SCAN+rVV10 of a compound with moments on an open d shell can be several times too narrow.", "r²SCAN+rVV10 can choose the wrong magnetic order, or give one to a crystal that really has none."], "values": {"mean_charges_e": {"K": 0.82, "Mn": 1.29, "Zr": 2.22, "S": -1.23}, "mean_basin_volumes_Å3": {"K": 21.1, "Mn": 11.7, "Zr": 12.3, "S": 30.6}}, "structure": {"cell": {"a": 6.459, "b": 11.199, "c": 7.702, "beta": 105.88}, "sites": [["K", "4g", 0, 0.1642, 0], ["Mn", "2c", 0, 0, 0.5], ["Zr", "4h", 0, 0.3333, 0.5], ["S", "4i", 0.276, 0, 0.3071], ["S", "8j", 0.2324, 0.1689, 0.6929]], "relaxed_in": "r²SCAN+rVV10", "starting_structure": "a calculated one from the Alexandria database"}, "ground_state": {"method": "r²SCAN+rVV10", "program": "our DFT code", "energy_above_hull_meV_per_atom": 0, "magnetic_order": "antiferromagnetic"}, "notes_on_the_results": {"notes": ["The basins leave out 2% of the cell, where the density is under 0.001 electrons per bohr³."]}, "run_times": {"this_property": ["Our DFT code, r²SCAN+rVV10 single point with Bader charges (22 atoms, 90 k-points, spin-polarised): 60 s on 16 vCPUs (Intel Xeon)."]}}